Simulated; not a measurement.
{"formula": "Nb2WMo6", "space_group": "C2/m", "property": "orbital make-up of the electronic states", "method": {"name": "r²SCAN, with Löwdin's projections of the states", "program": "our DFT code", "known_error": "In our tests on 61 crystals, our DFT code and VASP agreed within 0.05 eV on a centre and 1 point on a share nine times in ten, but another choice of orbitals often changes a share by 10 to 60% of itself, and typically moves a centre by 0.1 eV, or by 0.3 for an early metal's d and 0.7 for a metal's p."}, "notes": ["Our DFT code projects the states on free atoms' orbitals, made orthogonal by Löwdin's method, and our own script averages over energy, so counts and shares are approximate.", "A shell's centre is the mean energy of the middle 80% of its filled states, over all its element's atoms, and its marks are the means around their 10% and 90% points. Its count includes its share of the bonds, so a formally empty shell has one too.", "Energies are from the Fermi level, and states are counted down to −17 eV. A shell may have gaps between its marks, so its centre is a mean and needn't be a level. Weight in a distant band can pull a mark far out, and the centre too.", "Densities of states are of both spins, and are converged to about 5%, except beside narrow peaks and in dips. Those at the Fermi level are averaged over about 0.1 eV, so beside a steep edge they take in its tail.", "The rest of the states lies in shells that aren't named, such as most elements' outer s, or in no orbital, as between the atoms. Most metals' empty p shells aren't projected on, so their neighbours' counts and shares take in part of that weight.", "These states are calculated without spin–orbit coupling, which would split W 5d."], "values": {"filled_shells": {"Nb 4d": {"electrons_per_atom": 4.2, "centre_eV": -2.5, "lower_mark_eV": -4.5, "upper_mark_eV": -0.8}, "W 5d": {"electrons_per_atom": 4.8, "centre_eV": -2.7, "lower_mark_eV": -4.4, "upper_mark_eV": -1.0}, "Mo 4d": {"electrons_per_atom": 5.2, "centre_eV": -2.66, "lower_mark_eV": -4.4, "upper_mark_eV": -1.0}}, "states_at_the_fermi_level_per_eV_per_atom": 0.48, "mean_states_per_eV_per_atom_in_ranges_from_the_fermi_level": {"−1.5 to 0 eV": 0.89, "−0.3 to 0 eV": 0.49, "0 to 0.3 eV": 0.5, "0 to 1.5 eV": 0.73}, "shares_at_the_fermi_level_percent": {"Mo 4d": 56, "Nb 4d": 20, "W 5d": 8, "the rest": 17}, "states_at_the_fermi_level_per_eV_per_atom_of_its_element": {"Nb 4d": 0.43, "W 5d": 0.32, "Mo 4d": 0.4}}, "structure": {"cell": {"a": 13.137, "b": 4.493, "c": 5.278, "beta": 111.36}, "sites": [["Nb", "4i", 0.1127, 0, 0.5587], ["W", "2a", 0, 0, 0], ["Mo", "4i", 0.2223, 0, 0.1153], ["Mo", "4i", 0.3338, 0, 0.6702], ["Mo", "4i", 0.4451, 0, 0.2209]], "relaxed_in": "r²SCAN", "starting_structure": "a calculated one from the Alexandria database"}, "ground_state": {"method": "r²SCAN", "program": "our DFT code", "energy_above_hull_meV_per_atom": 19, "magnetic_order": "none"}, "notes_on_the_results": {"notes": ["Within 1.5 eV of the Fermi level the density of states, per eV and atom and averaged over about 0.1 eV, is highest (1.69) at −1.45 eV. Within 1.5 eV of the Fermi level it is lowest (0.43) at −0.40 eV."]}, "run_times": {"this_property": ["Our DFT code, r²SCAN single point with density of states (9 atoms, 567 k-points, 3,584-point k-mesh for the density of states): 48 s on 16 vCPUs (AMD EPYC)."]}}